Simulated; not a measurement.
{"formula": "SrGa2S4", "space_group": "Cccm", "property": "lattice thermal conductivity", "of": {"temperature_K": 600}, "method": {"name": "the phonons' Boltzmann equation with three-phonon, four-phonon and isotope scattering, and wave-like tunnelling between branches, on forces from r²SCAN", "program": "The DFT code, phono3py 4.13 and FourPhonon 1.3, with our own scripts for the force constants", "known_error": "In our test of r²SCAN near 300 K on 7 crystals with such strongly damped phonons, it was typically a factor of 1.4 from the measured value, and mostly too low."}, "notes": ["The crystal is taken as perfectly ordered, and any mixing of its elements on one kind of site, as in a solid solution, would usually lower the conductivity, and greatly if their masses differ widely.", "The conductivity is a mean over directions, for the perfect lattice as it is at 0 K, whether or not that survives to this temperature.", "The force constants were fitted to the forces in 100 randomly displaced supercells, with Born charges found by perturbation theory with r²SCAN.", "The strongest bonds set the cubic forces' share, which says little of a loosely held atom.", "The carriers' medians are weighted by the heat that each mode carries, and that of the free path needn't be the product of the other two. These medians follow whichever modes still carry the heat, so more scattering can raise them.", "The carriers' speed along a direction is only its part that way, and the figures that name no direction are of the mean.", "Branches are counted from the lowest at each wavevector.", "The phonons' mesh has 550 wavevectors, and a listed mode's share of the heat is that of all its equivalent wavevectors together. The modes nearest Γ also stand for the longer waves that the mesh misses, so their shares, and those of the lowest frequencies, depend on the mesh.", "Tunnelling between branches is in the conductivity, and is left out of the shares of the heat and of the medians.", "The grains' walls are taken to scatter every phonon. The values by axis within one grain have the bulk crystal's tunnelling.", "An element's sites are numbered in the order in which the structure lists them.", "Wavevectors q are in the reciprocal axes of the conventional cell.", "The remaining notes are on the crystal's structure and ground state.", "A real form can lie above another if it is made at high pressure or temperature. DFT can also misrank two forms, as r²SCAN puts rutile above anatase, and hcp Co above bcc.", "The gap in r²SCAN is typically 20 to 30% too narrow, by our tests."], "caution": "Some of these results are doubtful; see the notes after them.", "values": {"conductivity_W_per_m_K": 1.9, "conductivity_by_axis_W_per_m_K": {"a": 3.2, "b": 1.2, "c": 1.2}, "isotopically_pure_conductivity_W_per_m_K": 1.9, "conductivity_in_100_nm_grains_W_per_m_K": 1.5, "conductivity_by_axis_within_one_100_nm_grain_W_per_m_K": {"a": 2.5, "b": 1.0, "c": 0.94}, "frequency_below_which_heat_is_carried_in_100_nm_grains_cm-1": {"50%": 59, "90%": 169}, "percent_of_heat_by_the_lowest_three_branches_in_100_nm_grains": 51, "lattice_thermal_diffusivity_mm2_per_s": 1.1, "isochoric_heat_capacity_MJ_per_m3_K": 1.69, "heat_carriers": {"median_free_path_nm": 12, "median_speed_km_per_s": 2.5, "median_lifetime_ps": 4.9, "percent_of_heat_capacity_that_carries_half_the_heat": 1.4}, "heat_carriers_along_the_best_direction": {"median_speed_km_per_s": 2.4, "median_lifetime_ps": 3.4, "percent_of_heat_capacity_that_carries_half_the_heat": 1.3}, "heat_carriers_along_the_worst_direction": {"median_speed_km_per_s": 1.8, "median_lifetime_ps": 7.4, "percent_of_heat_capacity_that_carries_half_the_heat": 0.33}, "frequency_below_which_heat_is_carried_cm-1": {"50%": 51, "90%": 158}, "percent_of_heat_by_frequency_cm-1": {"0 to 20": 9, "20 to 40": 31, "40 to 60": 20, "60 to 80": 9, "80 to 100": 7, "100 to 120": 3, "120 to 140": 4, "140 to 160": 7, "160 to 180": 3, "180 to 200": 2, "over 200": 4}, "percent_of_heat_by_branch": {"1": 17, "2": 22, "3": 22, "4": 4, "5": 5, "6": 2, "7 to 42": 30}, "modes_that_carry_the_most_heat": [{"branch": 3, "at": "q = (1/11, 0, 0)", "equivalent_wavevectors": 2, "frequency_cm-1": 29, "speed_km_per_s": 5.6, "lifetime_ps": 42, "percent_of_heat": 5.1}, {"branch": 3, "at": "q = (1/11, 0, 1/5)", "equivalent_wavevectors": 4, "frequency_cm-1": 36, "speed_km_per_s": 4.5, "lifetime_ps": 15, "percent_of_heat": 2.7}, {"branch": 1, "at": "q = (1/11, 0, 0)", "equivalent_wavevectors": 2, "frequency_cm-1": 12, "speed_km_per_s": 2.4, "lifetime_ps": 100, "percent_of_heat": 2.3}, {"branch": 2, "at": "q = (0, 0, 1/5)", "equivalent_wavevectors": 2, "frequency_cm-1": 16, "speed_km_per_s": 2.4, "lifetime_ps": 68, "percent_of_heat": 2.1}, {"branch": 2, "at": "q = (1/11, 1/5, 0)", "equivalent_wavevectors": 4, "frequency_cm-1": 24, "speed_km_per_s": 2.8, "lifetime_ps": 31, "percent_of_heat": 2.1}, {"branch": 2, "at": "q = (1/11, 0, 1/5)", "equivalent_wavevectors": 4, "frequency_cm-1": 24, "speed_km_per_s": 2.9, "lifetime_ps": 26, "percent_of_heat": 1.8}, {"branch": 3, "at": "q = (0, 0, 1/5)", "equivalent_wavevectors": 2, "frequency_cm-1": 27, "speed_km_per_s": 4.1, "lifetime_ps": 19, "percent_of_heat": 1.7}, {"branch": 3, "at": "q = (1/11, 1/5, 1/5)", "equivalent_wavevectors": 8, "frequency_cm-1": 44, "speed_km_per_s": 4.1, "lifetime_ps": 6.4, "percent_of_heat": 1.7}], "heat_capacity_weighted_anharmonic_linewidth_percent_of_frequency": 5.0, "cubic_forces_at_classical_thermal_displacements_percent_of_harmonic": 24, "four_phonon_percent_of_heat_carrying_phonons_scattering": 13, "tunnelling_percent_of_conductivity": 10}, "structure": {"cell": {"a": 6.023, "b": 10.508, "c": 10.562}, "sites": [["Sr", "4a", 0, 0, 0.25], ["Ga", "8l", 0.0012, 0.2629, 0], ["S", "8k", 0.25, 0.25, 0.1636], ["S", "8l", 0.2318, 0.9133, 0]], "relaxed_in": "r²SCAN", "starting_structure": "a calculated one from the Materials Project"}, "ground_state": {"method": "r²SCAN", "program": "dft", "energy_above_hull_meV_per_atom": 14, "magnetic_order": "none"}, "notes_on_the_results": {"notes": ["The conductivity would be 14% higher without four-phonon scattering, and unchanged in the relaxation-time approximation.", "Our own correction for the longest sound waves, which phono3py's mesh samples poorly, gives 10% of the conductivity.", "Tunnelling isn't calculated again for the mean values without four-phonon scattering, with one isotope of each element and in grains, but is held at 0.20 W/(m K).", "By the fitted force constants, the lowest optical mode at Γ is 61 cm⁻¹, moving the atoms mostly along a, with 92% of its kinetic energy on Sr; and the lowest mode of the waves that double the cell, at q = (0, 0, 1/2), is 36 cm⁻¹, moving the atoms mostly along b, with 39% of its kinetic energy on Ga, 37% on S (19% on S2 and 18% on S1) and 24% on Sr. Under 40 cm⁻¹ the fit can be off by tens of cm⁻¹, and can hide a weak instability.", "At 600 K its phonons are strongly damped. Heat then also shifts their frequencies, which is left out, and can change the value by a third or more.", "A separate calculation of its harmonic spectrum, by frozen waves, found no imaginary mode at its own wavevectors.", "The remaining notes are on the crystal's structure and ground state.", "The crystal lies 14 meV per atom above another structure of this formula, one from the Materials Project in space group Fddd."]}, "run_times": {"this_property": ["Drawing of randomly displaced supercells: 2 s on 4 vCPUs (AMD EPYC).", "r²SCAN single point, 104 runs: from 10 s (42 atoms, 2×2×2 k-mesh) to 31 s (70 atoms, 12 k-points) on 16 vCPUs (AMD EPYC), summing to 28 min.", "r²SCAN DFPT permittivity and Born charges with their ground state (14 atoms, 32 k-points, further k-points of its own for the field's response): 16 s on 16 vCPUs (AMD EPYC).", "phono3py and FourPhonon, phonon Boltzmann transport with three-phonon scattering and randomly sampled four-phonon processes, after a fit of force constants to given forces (14 atoms, 550 three-phonon q-points): 3.9 min on 16 vCPUs (AMD EPYC).", "Together these used 8.6 vCPU-hours."]}}